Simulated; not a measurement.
{"material": "amorphous SiO₂/largely crystalline HfO₂ with an oxide layer of 75% Sr and 25% Sc", "family": "dipole layers between amorphous silica and largely crystalline hafnia", "design": {"dopant": "Sc", "codopant": "Sr", "share": 75}, "added_cations_1e14_per_cm2": {"Sc": 1.81, "Sr": 5.44}, "method": "Learned potentials made this structure. NEP89 quenched the two films, and PET-MAD relaxed them, and then, with every mass set to 25 u, melted the middle of the stack at 5000 K, held it at 3200 K for 4.5 ps, cooled it to 1400 K in 9 ps and then to 100 K, and relaxed it. r²SCAN at 500 eV (PAW, Γ point, dipole correction) then relaxed it for up to 12 steps, towards 0.12 eV/Å. Atoms tagged 0 stayed where the potentials put them, and those tagged 2 moved as one body. The undoped stacks' and crystalline oxides' values were calculated beforehand in the DFT code, with the same PAW files. A threshold shift is the vacuum step of a blank, which is the same stack with a layer of HfO₂, less this stack's.", "check_against_measurements": "This method missed its check: for six elements, differences between mean shifts were 0.32 V off, where 0.25 was allowed and predicting no change gives 0.44. That supports a large change's direction, and not its size. The other quantities are unchecked. Measured with Sc alone, in other stacks: −0.05 V for a whole film of its oxide, with fixed charge taken out (Adachi et al., ECS Transactions 11(4), 157, 2007). Measured with Sr alone, in other stacks: the most negative of five caps of unknown dose (Kirsch et al., Applied Physics Letters, 2008), whose shifts were 0.25 to 0.6 V in size (Sivasubramani et al., VLSI Symposium 2007).", "limits": "There is no silicon channel, gate metal or fixed charge, and the layer was put at the interface by hand. The potentials have no explicit long-range electrostatics. PET-MAD's energies favour large dipoles more than r²SCAN's do, so it probably exaggerates differences between layers. The slab's free faces can set its gap. The melt's height is fixed by an assumed volume for each oxide, which the added thickness mostly repeats.", "note": "This is one small glass. Its step scatters from glass to glass by 0.6 to 1.2 V, depending on the layer, so only the mean of many is a prediction. A state's shares are as the DFT code divides it among the atoms, and another division would give other shares.", "zero_of_the_shifts": "The blank only adds HfO₂ to HfO₂, which should shift nothing, yet its vacuum step lies 0.26 ± 0.05 V from that of the stack with no layer, for an unknown cause. So the zero of these shifts is unsure by about that much, and those from the blank were mostly more negative than the measured ones.", "threshold_shift_of_all_cells_V": {"mean": -0.955, "standard_error": 0.077, "cells": 127, "mean_from_the_stack_with_no_layer": -0.691}, "r2SCAN": {"vacuum_step_hafnia_less_silica_eV": -0.532, "slab_gap_eV": 4.374, "highest_filled_state_shares": {"O": 0.94, "Si": 0.0, "Hf": 0.04, "Sr": 0.01, "Sc": 0.01}, "lowest_empty_state_shares": {"O": 0.54, "Si": 0.09, "Hf": 0.29, "Sr": 0.06, "Sc": 0.02}, "threshold_shift_V": -0.969, "largest_force_left_eV_per_angstrom": 0.078, "dopants": {"Sc": {"effective_coordination_number": 5.6, "oxygen_bond_angstrom": 2.106, "share_of_its_oxygens_on_Si": 0.42, "share_of_its_oxygens_on_Hf": 0.67}, "Sr": {"effective_coordination_number": 5.81, "oxygen_bond_angstrom": 2.535, "share_of_its_oxygens_on_Si": 0.64, "share_of_its_oxygens_on_Hf": 0.48}}, "Si_O_Si_bridges": 41, "oxygens_on_one_Si": 14, "O_O_bonds": 0}, "structure_from_the_learned_potentials": {"cell_angstrom": [10.5, 10.5, 29.0], "elements": "O Si O O O O Si O O O Si O O O Si O O Si O Si O Si O O O Si O Si Si O Si Si O O O O Si O O O O O Si O O O O O Si Si Si Si O O O O O O O O Si O O Si Si Si O O Si O Si O O Hf O Hf Hf Hf Hf O Hf O Hf Hf O O Hf O Hf O Hf O Hf O O Hf O O O Hf O Hf O O O O O O O O O O Hf O O O O O O O O O O O Hf Hf Hf O Hf O O Hf O O O O Hf O Hf O Hf O O O O Sr O Sr O O Sr O O O Sr Sr Sr Sc Sc O O", "tags": "01010000100110100100010101110100001000111101111011010101101111101001001111221122122112121211222211111221222112212122211112221221111212111222212111111111111111111", "positions_angstrom": [[2.121, 7.28, 5.355], [6.564, 9.008, 10.014], [10.264, 1.556, 8.09], [4.858, 10.426, 13.284], [2.691, 8.242, 7.844], [8.355, 8.876, 6.909], [4.831, 10.38, 6.238], [0.05, 10.174, 6.129], [5.937, 1.921, 11.569], [6.27, 8.581, 8.477], [0.687, 0.964, 6.866], [5.889, 8.011, 13.894], [1.61, 2.553, 9.882], [10.127, 7.461, 5.726], [0.515, 6.95, 11.002], [0.096, 8.623, 8.142], [5.405, 4.219, 6.505], [6.257, 4.49, 9.609], [1.073, 3.748, 7.695], [0.381, 2.865, 8.849], [3.674, 9.359, 5.66], [10.086, 4.384, 11.38], [3.021, 3.514, 5.832], [7.5, 9.653, 12.738], [0.8, 4.905, 5.371], [9.547, 8.194, 16.611], [3.949, 1.704, 15.25], [7.08, 1.68, 10.393], [0.868, 6.426, 5.938], [6.677, 2.907, 9.313], [1.425, 3.586, 6.119], [3.498, 0.993, 8.461], [4.831, 1.484, 5.764], [4.603, 10.494, 7.831], [7.019, 0.09, 9.87], [6.742, 6.724, 6.748], [9.913, 8.779, 6.679], [4.023, 2.496, 8.063], [3.397, 0.85, 10.082], [3.579, 2.949, 11.807], [9.92, 1.015, 13.654], [8.765, 5.421, 11.689], [6.857, 8.356, 6.991], [5.606, 4.5, 11.093], [10.463, 7.918, 12.134], [9.933, 3.732, 9.873], [7.613, 5.365, 9.425], [1.055, 6.288, 7.557], [5.167, 3.28, 12.09], [8.397, 6.393, 10.342], [1.317, 7.613, 8.447], [4.674, 0.304, 14.907], [0.813, 2.128, 5.716], [0.855, 5.42, 11.468], [2.126, 0.716, 7.609], [3.98, 9.545, 15.684], [1.556, 1.331, 12.142], [6.137, 9.443, 5.995], [8.472, 1.773, 11.13], [1.676, 7.531, 10.029], [5.917, 9.226, 12.806], [10.316, 3.376, 12.625], [5.687, 3.61, 13.583], [5.452, 5.758, 7.118], [0.584, 2.041, 13.295], [3.242, 7.932, 6.327], [4.287, 6.706, 6.511], [5.482, 8.898, 11.222], [4.372, 2.923, 6.52], [5.309, 5.519, 8.725], [2.585, 1.937, 11.014], [9.87, 6.721, 9.81], [4.193, 1.746, 19.848], [4.287, 5.59, 18.038], [2.548, 3.234, 21.624], [4.298, 4.648, 22.11], [0.851, 5.475, 18.173], [9.475, 2.931, 19.479], [4.297, 9.896, 22.123], [6.052, 5.76, 21.83], [6.09, 8.394, 19.558], [9.546, 3.231, 21.628], [0.797, 4.646, 22.11], [2.56, 8.141, 19.495], [4.432, 7.105, 19.481], [2.547, 0.508, 21.827], [9.502, 8.243, 19.55], [4.296, 8.522, 23.595], [0.82, 0.43, 18.371], [7.794, 3.273, 23.583], [6.195, 4.093, 15.601], [5.585, 1.791, 17.842], [9.548, 1.98, 23.212], [2.547, 8.482, 21.64], [4.294, 3.276, 23.581], [0.799, 9.894, 22.123], [0.067, 8.044, 15.409], [7.686, 5.368, 15.801], [0.835, 1.8, 19.836], [4.245, 0.385, 18.305], [2.481, 6.761, 17.868], [7.8, 4.646, 22.113], [0.797, 6.08, 23.641], [7.442, 2.628, 15.698], [4.298, 0.837, 23.64], [6.045, 3.236, 21.626], [6.045, 8.484, 21.64], [0.845, 4.366, 19.922], [7.778, 1.907, 19.452], [0.798, 0.836, 23.642], [0.8, 3.275, 23.581], [6.104, 4.463, 17.857], [2.548, 7.227, 23.219], [4.353, 4.37, 19.926], [7.803, 6.08, 23.644], [9.547, 0.503, 21.832], [6.05, 0.509, 21.83], [0.747, 7.1, 19.664], [7.653, 7.142, 19.208], [5.796, 9.501, 17.919], [0.661, 9.638, 19.987], [9.549, 5.758, 21.826], [9.546, 8.48, 21.639], [4.298, 6.081, 23.639], [6.051, 2.999, 19.443], [7.796, 9.894, 22.125], [6.048, 1.984, 23.211], [9.674, 6.898, 17.652], [2.578, 2.931, 19.618], [7.853, 9.527, 20.007], [2.482, 1.655, 17.717], [2.548, 1.985, 23.209], [4.269, 9.621, 19.995], [2.546, 5.76, 21.825], [2.459, 9.579, 18.075], [9.932, 1.712, 17.695], [2.652, 3.159, 16.116], [7.798, 0.835, 23.645], [9.549, 7.226, 23.219], [0.798, 8.522, 23.595], [6.05, 7.229, 23.221], [5.098, 6.908, 16.764], [7.793, 8.52, 23.597], [7.797, 4.395, 19.931], [9.855, 9.388, 17.758], [7.48, 1.449, 13.582], [8.025, 8.427, 16.111], [7.681, 0.631, 17.315], [9.548, 4.353, 18.008], [1.175, 4.744, 16.25], [9.668, 3.552, 15.698], [7.705, 7.867, 10.541], [2.661, 4.191, 18.067], [6.231, 0.11, 15.379], [2.484, 7.69, 15.652], [8.52, 7.477, 13.777], [9.642, 10.183, 11.525], [5.913, 8.512, 15.945], [7.899, 5.522, 18.03], [4.158, 4.444, 16.022], [1.345, 2.59, 14.611]]}, "structure_after_r2SCAN": {"cell_angstrom": [10.5, 10.5, 29.0], "elements": "O Si O O O O Si O O O Si O O O Si O O Si O Si O Si O O O Si O Si Si O Si Si O O O O Si O O O O O Si O O O O O Si Si Si Si O O O O O O O O Si O O Si Si Si O O Si O Si O O Hf O Hf Hf Hf Hf O Hf O Hf Hf O O Hf O Hf O Hf O Hf O O Hf O O O Hf O Hf O O O O O O O O O O Hf O O O O O O O O O O O Hf Hf Hf O Hf O O Hf O O O O Hf O Hf O Hf O O O O Sr O Sr O O Sr O O O Sr Sr Sr Sc Sc O O", "tags": "01010000100110100100010101110100001000111101111011010101101111101001001111221122122112121211222211111221222112212122211112221221111212111222212111111111111111111", "positions_angstrom": [[2.121, 7.28, 5.355], [6.546, 8.949, 10.009], [10.264, 1.556, 8.09], [4.678, 10.269, 13.098], [2.691, 8.242, 7.844], [8.355, 8.876, 6.909], [4.831, 10.38, 6.238], [0.05, 10.174, 6.129], [5.834, 1.823, 11.435], [6.27, 8.581, 8.477], [0.687, 0.964, 6.866], [5.752, 7.855, 13.706], [1.608, 2.552, 9.863], [10.127, 7.461, 5.726], [0.459, 6.902, 10.961], [0.096, 8.623, 8.142], [5.405, 4.219, 6.505], [6.23, 4.424, 9.557], [1.073, 3.748, 7.695], [0.381, 2.865, 8.849], [3.674, 9.359, 5.66], [10.05, 4.33, 11.36], [3.021, 3.514, 5.832], [7.344, 9.547, 12.561], [0.8, 4.905, 5.371], [9.408, 8.015, 16.384], [3.827, 1.54, 15.061], [7.028, 1.634, 10.311], [0.868, 6.426, 5.938], [6.627, 2.847, 9.218], [1.425, 3.586, 6.119], [3.498, 0.993, 8.461], [4.831, 1.484, 5.764], [4.603, 10.494, 7.831], [7.026, 0.024, 9.852], [6.742, 6.724, 6.748], [9.913, 8.779, 6.679], [4.023, 2.496, 8.063], [3.359, 0.796, 10.062], [3.501, 2.888, 11.78], [9.775, 0.876, 13.471], [8.719, 5.355, 11.64], [6.857, 8.356, 6.991], [5.56, 4.413, 11.027], [10.361, 7.885, 12.044], [9.916, 3.718, 9.844], [7.609, 5.262, 9.367], [1.055, 6.288, 7.557], [5.098, 3.181, 11.997], [8.37, 6.309, 10.282], [1.317, 7.613, 8.447], [4.529, 0.134, 14.722], [0.813, 2.128, 5.716], [0.802, 5.386, 11.475], [2.126, 0.716, 7.609], [3.845, 9.368, 15.5], [1.466, 1.209, 12.038], [6.137, 9.443, 5.995], [8.407, 1.781, 11.058], [1.647, 7.484, 10.023], [5.77, 9.097, 12.663], [10.27, 3.289, 12.569], [5.639, 3.465, 13.475], [5.452, 5.758, 7.118], [0.466, 1.882, 13.176], [3.242, 7.932, 6.327], [4.287, 6.706, 6.511], [5.36, 8.772, 11.08], [4.372, 2.923, 6.52], [5.309, 5.519, 8.725], [2.53, 1.863, 10.988], [9.842, 6.635, 9.748], [4.055, 1.526, 19.613], [4.143, 5.396, 17.842], [2.402, 2.999, 21.371], [4.152, 4.414, 21.856], [0.718, 5.288, 17.947], [9.34, 2.726, 19.234], [4.152, 9.661, 21.87], [5.907, 5.526, 21.576], [5.944, 8.176, 19.311], [9.401, 2.996, 21.375], [0.652, 4.411, 21.856], [2.411, 7.95, 19.245], [4.277, 6.897, 19.272], [2.402, 0.274, 21.574], [9.357, 8.043, 19.31], [4.151, 8.287, 23.342], [0.679, 0.236, 18.13], [7.648, 3.038, 23.329], [6.087, 3.907, 15.488], [5.43, 1.607, 17.589], [9.403, 1.745, 22.958], [2.401, 8.248, 21.386], [4.149, 3.042, 23.327], [0.653, 9.659, 21.87], [-0.085, 7.868, 15.171], [7.575, 5.185, 15.604], [0.692, 1.576, 19.608], [4.101, 0.18, 18.062], [2.362, 6.579, 17.608], [7.654, 4.411, 21.86], [0.652, 5.846, 23.387], [7.338, 2.447, 15.564], [4.153, 0.602, 23.387], [5.899, 3.001, 21.372], [5.9, 8.249, 21.387], [0.71, 4.146, 19.68], [7.64, 1.704, 19.206], [0.653, 0.601, 23.388], [0.655, 3.04, 23.327], [5.974, 4.263, 17.649], [2.403, 6.992, 22.966], [4.209, 4.151, 19.676], [7.658, 5.845, 23.39], [9.402, 0.268, 21.579], [5.904, 0.274, 21.576], [0.609, 6.886, 19.405], [7.51, 6.935, 18.977], [5.663, 9.317, 17.686], [0.521, 9.418, 19.732], [9.404, 5.524, 21.572], [9.4, 8.245, 21.385], [4.152, 5.847, 23.386], [5.91, 2.778, 19.208], [7.651, 9.659, 21.872], [5.903, 1.749, 22.957], [9.53, 6.716, 17.408], [2.433, 2.709, 19.379], [7.708, 9.314, 19.749], [2.344, 1.467, 17.496], [2.403, 1.75, 22.956], [4.124, 9.408, 19.739], [2.401, 5.526, 21.571], [2.315, 9.392, 17.831], [9.801, 1.531, 17.454], [2.536, 2.998, 15.935], [7.653, 0.6, 23.392], [9.404, 6.992, 22.966], [0.653, 8.287, 23.342], [5.904, 6.994, 22.968], [5.072, 6.714, 16.629], [7.648, 8.286, 23.343], [7.662, 4.18, 19.683], [9.719, 9.207, 17.513], [7.341, 1.313, 13.462], [7.887, 8.259, 15.885], [7.556, 0.425, 17.107], [9.429, 4.173, 17.781], [1.063, 4.597, 16.009], [9.547, 3.385, 15.504], [7.669, 7.769, 10.502], [2.509, 4.003, 17.847], [6.09, -0.064, 15.162], [2.315, 7.495, 15.375], [8.362, 7.304, 13.602], [9.509, 10.111, 11.369], [5.782, 8.334, 15.765], [7.767, 5.332, 17.816], [4.025, 4.296, 15.819], [1.214, 2.357, 14.508]]}, "run_times": ["melt and quench of 2 cells with the learned potential PET-MAD, 64 runs (161 atoms): 1,983 to 5,101 s each on 4 vCPUs (AMD EPYC, Intel Xeon).", "r²SCAN relaxation, 127 runs (161 atoms): 94 to 748 s each on 16 vCPUs (AMD EPYC, Intel Xeon).", "HSE06 single point, 4 runs (161 atoms): 388 to 964 s each on 16 vCPUs (AMD EPYC, Intel Xeon)."]}